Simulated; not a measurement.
{"formula": "Eu3Ag2", "space_group": "P4/mbm", "property": "magnetic moments under pressure", "method": {"name": "r²SCAN, from cells of slightly less and more volume with the shape and atoms relaxed, at 0 K", "program": "dft", "known_error": "In our tests of r²SCAN on three strongly magnetic metals, the net moment's fall with pressure was within 12% of the measured one in two of them, but three times too small in YFe₂, and in 29 crystals whose d ln m/d ln V was 1 or more, another meta-GGA found no magnetic order in half, and typically differed by a factor of two in the rest."}, "notes": ["The remaining notes are on the crystal's structure and ground state.", "r²SCAN puts Eu's filled 4f levels too high, which narrows the gap of a compound of divalent Eu or closes it, and its volume can be 5% too small.", "r²SCAN can choose the wrong magnetic order in a metal."], "caution": "The crystal's structure or ground state is in some doubt; see the notes after the results.", "values": {"log_moment_slope_with_log_volume": -0.01, "hydrostatic_bulk_modulus_GPa": 30.9}, "structure": {"cell": {"a": 8.396, "c": 4.357}, "sites": [["Eu", "2a", 0, 0, 0], ["Eu", "4h", 0.1662, 0.6662, 0.5], ["Ag", "4g", 0.377, 0.877, 0]], "relaxed_in": "r²SCAN", "starting_structure": "a measured one from the Crystallography Open Database"}, "ground_state": {"method": "r²SCAN", "program": "dft", "energy_above_hull_meV_per_atom": 2, "magnetic_order": "ferromagnetic"}, "notes_on_the_results": {"notes": ["With 2% less and more volume (steps of 0.02 in ln V), and the shape and atoms relaxed, in the same magnetic order, the pressure changes by +0.64 and −0.59 GPa, which is a bulk modulus of 30.9 GPa. Each 1% of volume changes a by 0.25% and c by 0.49%.", "The integral of the spin density's size, which is 4.49 μB per atom, changes by +0.02% when squeezed and by −0.01% when stretched, so d ln m/d ln V is −0.01. The net moment changes by +0.003 and −0.003 μB per formula unit.", "The remaining notes are on the crystal's structure and ground state.", "Learned potentials relaxed some other structures of this formula and put them higher, and DFT didn't calculate them, so one may still be lower."]}, "run_times": {"this_property": ["r²SCAN relaxation in a fixed cell, 5 runs (10 atoms, 300 k-points, spin-polarised): from 27 s (1 step) to 38 s (3 steps) on 16 vCPUs (AMD EPYC), summing to 2.9 min."]}}